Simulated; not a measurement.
{"formula": "Cs4Ni3F10", "space_group": "Cmce", "property": "phonon spectrum", "method": {"name": "harmonic phonons by finite displacements in r²SCAN+U", "program": "The DFT code for the forces and phonopy 4.13 for the interpolation, with our own scripts for the force constants and sums", "known_error": "In our tests of r²SCAN on magnetic insulators, mostly with a U, the highest optical frequency at Γ, without any longitudinal shift, was typically 1% from the measured one and at worst 35% (17 crystals), and the entropy, which lacks the spins' part, up to 22% too low (4)."}, "notes": ["The force constants are from frozen waves at 6 distinct wavevectors, on a superlattice that is at least 12 Å across.", "The LO–TO splitting is from Born charges and ε∞ found by perturbation theory with PBEsol+U, on the crystal as relaxed in PBEsol+U, with a U of 6.2 eV on Ni, so the longitudinal modes and the highest frequency are less sure than the rest.", "The sums over the modes are given whether or not the crystal survives to each temperature, and leave out anharmonicity, thermal expansion and the spins' part.", "An instability between the calculated wavevectors could be missed, as could a weak one to a uniform strain.", "The Debye temperature is that of a Debye spectrum with the same mean frequency, and can lie far from the usual one, which rests on the sound waves.", "The dispersion's lines are in the reciprocal axes of the conventional cell, and run from Γ up to the wave that doubles the primitive cell. A point with * is interpolated, which is least sure for the lowest branches, and can make a real mode imaginary. At ζ = 0 the longitudinal modes have their shift for that direction. Only the lowest and the highest modes are listed, and … stands for the rest.", "Wavevectors q are in the reciprocal axes of the conventional cell. After ≡ comes the shortest equivalent one.", "The remaining notes are on the crystal's structure and ground state.", "In our tests on five chlorides and bromides, the gap in r²SCAN with a U was up to 1.5 eV too narrow. We have tested no fluoride, whose gap may be several eV too narrow.", "r²SCAN+U can choose the wrong magnetic order, or give one to a crystal that really has none."], "values": {"has_imaginary_modes": false, "highest_frequency_cm-1": 484, "optical_frequencies_at_gamma_cm-1": [36, 45, 46, 46, 48, 49, 50, 51, 60, 65, 65, 71, 72, 72, 72, 73, 75, 75, 78, 81, 83, 84, 93, 96, 97, 99, 99, 103, 111, 112, 114, 116, 118, 122, 126, 127, 130, 136, 144, 151, 163, 164, 164, 170, 172, 173, 179, 181, 183, 196, 196, 203, 212, 220, 222, 223, 226, 230, 231, 248, 252, 253, 254, 256, 256, 258, 259, 260, 266, 267, 268, 273, 278, 282, 293, 322, 325, 328, 332, 336, 364, 365, 367, 379, 383, 384, 386, 388, 404, 413, 419, 426, 428, 428, 431, 447, 448, 479, 482], "frequencies_at_zone_boundary_cm-1": {"q = (0, 0, 1/2)": [20, 20, 25, 25, 41, 41, 50, 50, 54, 54, 58, 58, 60, 60, 67, 67, 72, 72, 76, 76, 80, 80, 80, 80, 92, 92, 96, 96, 98, 98, 109, 109, 113, 113, 121, 121, 126, 126, 132, 132, 138, 138, 157, 157, 158, 158, 169, 169, 178, 178, 194, 194, 195, 195, 205, 205, 215, 215, 229, 229, 235, 235, 244, 244, 254, 254, 257, 257, 258, 258, 265, 265, 273, 273, 276, 276, 286, 286, 330, 330, 331, 331, 358, 358, 367, 367, 381, 381, 387, 387, 400, 400, 419, 419, 428, 428, 437, 437, 449, 449, 482, 482], "q = (1, 0, 0) ≡ (0, 1, 0)": [27, 33, 39, 42, 43, 46, 48, 58, 59, 61, 61, 63, 63, 67, 67, 68, 69, 70, 72, 76, 76, 80, 80, 80, 83, 93, 93, 96, 97, 100, 101, 101, 111, 114, 118, 118, 120, 124, 128, 136, 142, 144, 150, 163, 163, 166, 173, 173, 176, 182, 182, 185, 196, 196, 209, 212, 217, 219, 222, 224, 231, 231, 248, 253, 253, 254, 254, 256, 257, 258, 259, 262, 267, 272, 272, 274, 282, 284, 322, 327, 330, 332, 338, 357, 369, 378, 379, 383, 386, 387, 388, 403, 415, 420, 431, 432, 434, 437, 466, 468, 481, 484], "q = (1, 0, 1/2) ≡ (0, 1, 1/2)": [37, 37, 38, 38, 47, 47, 49, 49, 56, 56, 65, 65, 65, 65, 68, 68, 70, 70, 72, 72, 78, 78, 79, 79, 83, 83, 96, 96, 97, 97, 108, 108, 111, 111, 120, 120, 126, 126, 131, 131, 139, 139, 157, 157, 160, 160, 169, 169, 180, 180, 195, 195, 195, 195, 207, 207, 215, 215, 226, 226, 232, 232, 244, 244, 254, 254, 256, 256, 257, 257, 265, 265, 267, 267, 277, 277, 279, 279, 330, 330, 331, 331, 343, 343, 371, 371, 381, 381, 388, 388, 397, 397, 417, 417, 431, 431, 437, 437, 466, 466, 483, 483], "q = (1/2, 1/2, 1/2)": [43, 43, 45, 45, 54, 54, 56, 56, 62, 62, 63, 63, 63, 63, 66, 66, 66, 66, 75, 75, 76, 76, 86, 86, 88, 88, 97, 97, 105, 105, 108, 108, 114, 114, 123, 123, 128, 128, 136, 136, 142, 142, 156, 156, 162, 162, 169, 169, 179, 179, 187, 187, 192, 192, 210, 210, 222, 222, 226, 226, 231, 231, 254, 254, 255, 255, 258, 258, 259, 259, 265, 265, 275, 275, 275, 275, 293, 293, 329, 329, 330, 330, 344, 344, 351, 351, 385, 385, 398, 398, 410, 410, 421, 421, 424, 424, 429, 429, 466, 466, 467, 467], "q = (1/2, 1/2, 0)": [43, 43, 45, 45, 52, 52, 58, 58, 61, 61, 63, 63, 65, 65, 66, 66, 69, 69, 72, 72, 76, 76, 83, 83, 88, 88, 97, 97, 105, 105, 107, 107, 121, 121, 123, 123, 130, 130, 135, 135, 137, 137, 150, 150, 162, 162, 176, 176, 178, 178, 193, 193, 194, 194, 201, 201, 218, 218, 229, 229, 243, 243, 245, 245, 255, 255, 258, 258, 260, 260, 263, 263, 274, 274, 281, 281, 290, 290, 329, 329, 331, 331, 344, 344, 350, 350, 387, 387, 396, 396, 409, 409, 421, 421, 424, 424, 431, 431, 465, 465, 467, 467]}, "dispersion_cm-1": {"(ζ, 0, 0)": {"ζ = 0": [0, 0, 0, 36, 45, 46, 46, 48, 49, 50, 51, 60, 65, 65, 71, 72, 72, "…", 442, 447, 448, 479, 482], "ζ = 1/2*": [43, 44, 44, 46, 48, 57, 58, 60, 60, 61, 62, 62, 63, 66, 67, "…", 432, 463, 465, 467, 469], "ζ = 1": [27, 33, 39, 42, 43, 46, 48, 58, 59, 61, 61, 63, 63, 67, 67, "…", 437, 466, 468, 481, 484]}, "(0, ζ, 0)": {"ζ = 0": [0, 0, 0, 36, 45, 46, 46, 48, 49, 50, 51, 60, 65, 65, 71, 72, 72, "…", 440, 447, 476, 479, 482], "ζ = 1/2*": [18, 19, 38, 39, 44, 46, 47, 50, 50, 56, 57, 61, 63, 66, 67, "…", 437, 458, 473, 480, 483], "ζ = 1": [27, 33, 39, 42, 43, 46, 48, 58, 59, 61, 61, 63, 63, 67, 67, "…", 437, 466, 468, 481, 484]}, "(0, 0, ζ)": {"ζ = 0": [0, 0, 0, 36, 45, 46, 46, 48, 50, 51, 54, 60, 65, 65, 71, 72, 72, "…", 445, 447, 448, 482, 482], "ζ = 1/4*": [10, 13, 21, 32, 36, 47, 48, 50, 51, 54, 55, 59, 64, 65, 65, 69, "…", 442, 448, 448, 482, 482], "ζ = 1/2": [20, 20, 25, 25, 41, 41, 50, 50, 54, 54, 58, 58, 60, 60, 67, 67, 73, 73, 76, 76, 80, 80, 80, 80, 92, 92, 96, 96, 98, 98, "…", 419, 419, 428, 428, 437, 437, 449, 449, 482, 482]}}, "density_of_states": {"bin_width_cm-1": 25, "percent_of_modes": [0, 6, 13, 8, 8, 6, 6, 6, 4, 5, 11, 4, 0, 6, 2, 4, 4, 4, 3, 1]}, "mean_frequency_cm-1": 207, "mean_frequency_by_element_cm-1": {"Cs": 68, "Ni": 230, "F": 256}, "debye_temperature_of_the_mean_frequency_K": 398, "widest_gap_cm-1": 26, "branch_groups": [{"branches": 78, "range_cm-1": [0, 296], "kinetic_energy_percent": {"F": 52, "Cs": 31, "Ni": 17}}, {"branches": 24, "range_cm-1": [322, 484], "kinetic_energy_percent": {"F": 81, "Ni": 19}}], "zero_point_energy_meV_per_atom": 38.6, "vibrational_free_energy_meV_per_atom": {"50 K": 38, "100 K": 34, "200 K": 15, "298 K": -13, "600 K": -142, "1000 K": -371}, "vibrational_entropy_J_per_K_mol_atoms": {"50 K": 4.5, "100 K": 11.6, "200 K": 23.5, "298 K": 32.0, "600 K": 48.5, "1000 K": 61.0}, "isochoric_heat_capacity_J_per_K_mol_atoms": {"50 K": 7.3, "100 K": 13.7, "200 K": 20.1, "298 K": 22.4, "600 K": 24.3, "1000 K": 24.7}, "isochoric_specific_heat_at_298_K_J_per_g_K": 0.425, "mean_on_site_force_constant_N_per_m": {"Cs": 41, "Ni": 231, "F": 88}, "rms_displacement_along_one_axis_at_298_K_Å": {"Cs": 0.13, "Ni": 0.097, "F": 0.128}, "rms_displacement_along_one_axis_at_0_K_Å": {"Cs": 0.046, "Ni": 0.043, "F": 0.068}, "rms_displacement_by_axis_at_298_K_Å": {"Cs": {"a": 0.121, "b": 0.123, "c": 0.144}, "Ni": {"a": 0.096, "b": 0.101, "c": 0.093}, "F": {"a": 0.126, "b": 0.125, "c": 0.134}}}, "structure": {"cell": {"a": 6.146, "b": 14.472, "c": 13.717}, "sites": [["Cs", "8f", 0, 0.0467, 0.3609], ["Cs", "8f", 0, 0.2457, 0.1123], ["Ni", "4a", 0, 0, 0], ["Ni", "8f", 0, 0.1172, 0.8461], ["F", "8e", 0.25, 0.3883, 0.25], ["F", "8f", 0, 0.0264, 0.1437], ["F", "8f", 0, 0.2489, 0.3507], ["F", "16g", 0.2135, 0.0987, 0.9612]], "relaxed_in": "r²SCAN+U (U = 2.4 eV on Ni)", "starting_structure": "a measured one from the Crystallography Open Database"}, "ground_state": {"method": "r²SCAN+U", "program": "dft", "energy_above_hull_meV_per_atom": 0, "magnetic_order": "antiferromagnetic"}, "notes_on_the_results": {"notes": ["The optical frequencies at Γ are without the shift of the longitudinal modes, which takes none above the highest.", "The zone's boundary is listed only where a wave doubles the cell. The softest mode there has 62% of its kinetic energy on Cs, 21% on F and 18% on Ni, and moves the atoms mostly along b.", "The forces are those of its calculated antiferromagnetic order at 0 K."]}, "run_times": {"this_property": ["r²SCAN+U single point, 137 runs (spin-polarised): from 27 s (34 atoms, 24 k-points) to 2.8 min (68 atoms, 12 k-points) on 16 vCPUs, summing to 3.8 h.", "PBEsol+U single point (34 atoms, 16 k-points, spin-polarised): 34 s on 4 vCPUs (Intel Xeon).", "PBEsol+U single point (34 atoms, 80 k-points, spin-polarised): 41 s on 16 vCPUs (Intel Xeon).", "PBEsol+U relaxation (34 atoms, 16 k-points, spin-polarised, 5 steps): 41 s on 16 vCPUs (Intel Xeon).", "PBEsol+U single point with band energies, 3 runs (34 atoms, 80 k-points, spin-polarised): from 52 s (bands at 21 k-points) to 3.6 min (bands at 105 k-points) on 16 vCPUs (Intel Xeon), summing to 6.7 min.", "PBEsol+U DFPT permittivity and Born charges with their ground state (34 atoms, 16 k-points, further k-points of its own for the field's response, spin-polarised): 2.5 min on 16 vCPUs (Intel Xeon).", "phonopy, phonon spectrum and thermal properties from given force constants (34 atoms): 7 s on 4 vCPUs (AMD EPYC).", "phonopy, phonon density of states from given force constants (34 atoms): 3 s on 4 vCPUs (AMD EPYC).", "phonopy, phonon dispersion from given force constants (34 atoms): 1 s on 4 vCPUs (AMD EPYC).", "Together these used 63 vCPU-hours."]}}